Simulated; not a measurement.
{"formula": "Y4AsPSe2", "space_group": "P2/m", "property": "electric field gradients and quadrupole couplings", "method": {"name": "r²SCAN", "program": "dft", "known_error": "In our tests on 74 crystals, 83 quadrupole couplings of various elements lay typically 10% from the measured ones, and within 25% four times in five, though small ones can be far off."}, "notes": ["The gradients are for atoms at rest. Vzz is the tensor's principal value of largest size. A coupling is the size of eQVzz/h, for the isotope's tabulated quadrupole moment Q (Stone, IAEA, INDC(NDS)-0833, 2021). A site's number counts its element's sites in the structure's order."], "caution": "Some of these results are doubtful; see the notes after them.", "values": {"sites": {"Y1": {"Vzz_1e21_V_per_m2": 0.37, "asymmetry": 0.07}, "Y2": {"Vzz_1e21_V_per_m2": 0.46, "asymmetry": 0.08}, "As": {"Vzz_1e21_V_per_m2": 0.96, "asymmetry": 0.43, "Vzz_axis": "at 55° to its shortest bond (to Y)", "isotope": "75As", "quadrupole_coupling_size_MHz": 7.25, "highest_NQR_line_MHz": 3.73}, "P": {"Vzz_1e21_V_per_m2": 0.49, "asymmetry": 0.17}, "Se1": {"Vzz_1e21_V_per_m2": 0.83, "asymmetry": 0.55}, "Se2": {"Vzz_1e21_V_per_m2": 0.53, "asymmetry": 0.61}}}, "structure": {"cell": {"a": 7.036, "b": 4.057, "c": 7.097, "beta": 109.27}, "sites": [["Y", "2m", 0.2612, 0, 0.7687], ["Y", "2n", 0.2495, 0.5, 0.2343], ["As", "1a", 0, 0, 0], ["P", "1e", 0.5, 0.5, 0], ["Se", "1f", 0, 0.5, 0.5], ["Se", "1g", 0.5, 0, 0.5]], "relaxed_in": "r²SCAN", "starting_structure": "a calculated one from the Alexandria database"}, "ground_state": {"method": "r²SCAN", "program": "dft", "energy_above_hull_meV_per_atom": 1, "magnetic_order": "none"}, "notes_on_the_results": {"notes": ["By Löwdin's projections, As's p orbital along the axis of Vzz holds 1.37 electrons, and the two across it 1.35 each on average. These counts move charge from anions to cations, so they compare only between sites with like neighbours, and to about 0.03 electron. In our tests an imbalance of under 0.2 electron followed the gradient poorly.", "At Y1, Y2, P, Se1 and Se2, a coarser mesh of k-points may change the gradient by up to a quarter, or by 0.04 × 10²¹ V/m² where it is small."]}, "run_times": {"this_property": ["r²SCAN single point with electric field gradients, 2 runs (8 atoms): 16 s (960 k-points) and 33 s (1,920 k-points) on 16 vCPUs (AMD EPYC).", "r²SCAN single point (8 atoms, 432 k-points): 14 s on 16 vCPUs (AMD EPYC).", "Together these used 17 vCPU-minutes."]}}